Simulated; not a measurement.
{"material": "Ta(110) on BaO(001) (rock salt structure)", "family": "metal films on oxides and halides", "design": {"metal": "Ta(110)", "substrate": "BaO(001)"}, "interface": "Ta(110) on BaO(001) (rock salt structure)", "metal_structure": "bcc", "model": "A clean film on a clean face, at 0 K. It is strained to a common cell with at least six of its atoms to a layer, and never to a smaller one or a multiple of that, even where the two lattices match, so it usually meets the face at many different sites. The work of adhesion is the work to part them, or twice the metal's surface energy if that is less. The contact angle follows from it by the Young–Dupré equation.", "method": "r²SCAN+rVV10 with PAW at 450 eV, in the DFT code. The learned potential PET-MAD searched for the face's reconstruction and the film's placing, and DFT relaxed the lowest that it found, with the ceramic's lower half held and the film's outer layers rigid. There is no dipole correction. Each material's crystal and surface energy, and an insulator's band edges, were calculated once beforehand, and aren't among this design's timed runs.", "check_against_measurements": {"summary": "The work of adhesion was compared with published wetting, mostly read at second hand (Harding 1970, Ogino 1973, Li 1992, Gladkikh 2015, and others). Nearly all is of liquid drops, whose works were divided by 0.78, the median ratio of the liquids' measured tensions to the calculated surface energies. On 46 pairs, changes were 0.73 J/m² off, against 0.84 for predicting none, but changes of substrate alone were no better than predicting none, and Fe, Co and Ni on silica came out about 1 J/m² too low. So the least change is supported only for a change of metal. A single contact angle, fitted to all pairs, does better, at 0.60. Pairs that reacted in the laboratory were left out, though some are allowed here, such as Ti on MgO. The angle was not scored, and the height and the barrier are unchecked. Three pairs that were found later, on Y₂O₃ and BaTiO₃, were missed by 0.4 to 0.6 J/m², and leave those figures nearly as they are. Only 16 of the listed crystals were compared, so the rest are unchecked, as are films of Sb, Bi and compounds.", "properties": {"work of adhesion": {"bar": "missed, with an error in a change of 0.73 J/m² where at most 0.45 was allowed, and 73% of signs right where 80% were needed", "least_change_taken_as_resolved": "0.8 J/m²"}}, "failed": {"a work of adhesion's change between two substrates": "an error in a change of 0.68 J/m², against a bar of 0.45 and 0.60 for predicting no change"}}, "warnings": ["A barrier below about 1 eV may be no barrier at all, since r²SCAN's Fermi level stops near its own conduction edge, which lies up to 0.8 eV below HSE06's."], "caution": "Some of these results are doubtful; see the notes after them.", "work_of_adhesion_J_per_m2": 1.52, "work_to_part_J_per_m2": 1.52, "work_to_part_before_sides_relax_J_per_m2": 3.37, "work_to_part_by_PET_MAD_J_per_m2": 1.25, "given_back_as_sides_relax_J_per_m2": {"film": 0.84, "ceramic": 1.02}, "contact_angle_degrees": 118, "metal_surface_energy_J_per_m2": 2.86, "ceramic_surface_energy_mean_of_both_faces_J_per_m2": 0.56, "first_layer_above_highest_ceramic_atom_angstrom": 2.28, "first_layer_to_nearest_ceramic_atom": {"Ta–Ba": {"least_angstrom": 3.0, "mean_angstrom": 3.23, "film_atoms": 10, "film_atoms_near_the_least": 5, "near_means_within_angstrom": 0.35}, "Ta–O": {"least_angstrom": 1.99, "mean_angstrom": 2.84, "film_atoms": 10, "film_atoms_near_the_least": 5, "near_means_within_angstrom": 0.35}}, "in_the_top_angstrom_of_a_cell_of_the_bare_face": "1 Ba and 1 O", "area_angstrom2": 76.1, "film_principal_strains": [0.0123, -0.0209], "angle_as_laid_between_film_shortest_in_plane_bond_and_face_shortest_repeat_degrees": 15.9, "k_mesh": [5, 2, 1], "electron_barrier_with_HSE06_edges_eV": -0.35, "ceramic_HSE06_gap_on_its_mesh_eV": 3.27, "barrier_range_over_the_middle_atoms_eV": 0.16, "barrier_definition": "The bulk's HSE06 conduction edge, lined up on the electrostatic potential at the slab's middle atoms, less the slab's r²SCAN+rVV10 Fermi level. The range is the span of those atoms' line-ups. That span is between single sites of a thin, relaxed slab, and isn't the mean's error. In 173 test designs the innermost atoms alone moved the mean by at most about 0.25 eV.", "bulk_HSE06_and_r2SCAN_edges_seconds_on_16_CPUs": 16, "structure_relaxed_by_PET_MAD": {"cell_angstrom": [[3.902, 3.902, 0.0], [-7.803, 11.705, 0.0], [0.0, 0.0, 26.5]], "elements": ["Ba", "Ba", "Ba", "Ba", "Ba", "O", "O", "O", "O", "O", "Ba", "Ba", "Ba", "Ba", "Ba", "O", "O", "O", "O", "O", "Ba", "Ba", "Ba", "Ba", "Ba", "O", "O", "O", "O", "O", "Ta", "Ta", "Ta", "Ta", "Ta", "Ta", "Ta", "Ta", "Ta", "Ta", "Ta", "Ta", "Ta", "Ta", "Ta", "Ta", "Ta", "Ta", "Ta", "Ta", "Ta", "Ta", "Ta", "Ta", "Ta", "Ta", "Ta", "Ta", "Ta", "Ta", "Ta", "Ta", "Ta", "Ta", "Ta", "Ta", "Ta", "Ta", "Ta", "Ta"], "positions_angstrom": [[-1.952, 9.75, 5.5], [-5.854, 9.75, 5.5], [-5.854, 13.652, 5.5], [1.949, 5.848, 5.5], [-1.952, 5.848, 5.5], [-3.928, 11.689, 5.596], [3.875, 3.886, 5.596], [-0.027, 3.886, 5.596], [-0.027, 7.787, 5.596], [-3.928, 7.787, 5.596], [-3.902, 7.803, 8.231], [-3.902, 11.705, 8.231], [0.0, 0.0, 8.231], [0.0, 3.902, 8.231], [0.0, 7.803, 8.231], [-1.951, 9.754, 8.231], [-5.852, 9.754, 8.231], [1.951, 1.951, 8.231], [1.951, 5.852, 8.231], [-1.951, 5.852, 8.231], [-1.998, 9.388, 11.142], [-6.164, 9.553, 10.967], [2.019, 2.425, 11.2], [2.212, 5.897, 11.12], [-2.092, 5.919, 11.127], [-4.037, 10.894, 11.552], [-7.155, 12.018, 11.495], [-0.065, 4.247, 11.502], [0.268, 7.631, 11.511], [-4.469, 7.637, 11.524], [-5.152, 17.505, 14.199], [-5.705, 14.634, 14.193], [-2.969, 15.892, 13.502], [-7.47, 19.165, 13.506], [-4.033, 20.076, 13.512], [-8.513, 23.397, 13.511], [-9.673, 20.758, 14.202], [-6.33, 21.763, 14.189], [-10.991, 24.927, 14.152], [-8.08, 26.316, 13.508], [-3.424, 18.067, 16.308], [-4.153, 15.345, 16.318], [-4.962, 12.635, 16.261], [-5.734, 19.648, 16.223], [-6.562, 16.865, 16.329], [-7.271, 23.965, 16.313], [-8.034, 21.258, 16.314], [-8.812, 18.541, 16.326], [-9.569, 25.553, 16.285], [-10.369, 22.843, 16.207], [-4.943, 17.526, 18.67], [-5.724, 14.794, 18.67], [-2.602, 15.965, 18.67], [-7.284, 19.086, 18.67], [-4.163, 20.257, 18.67], [-8.845, 23.378, 18.67], [-9.625, 20.647, 18.67], [-6.504, 21.817, 18.67], [-11.186, 24.939, 18.67], [-8.065, 26.109, 18.67], [-3.383, 18.111, 21.0], [-4.163, 15.38, 21.0], [-4.943, 12.648, 21.0], [-5.724, 19.671, 21.0], [-6.504, 16.94, 21.0], [-7.284, 23.963, 21.0], [-8.065, 21.232, 21.0], [-8.845, 18.501, 21.0], [-9.625, 25.524, 21.0], [-10.406, 22.793, 21.0]]}, "structure_relaxed_by_DFT": {"cell_angstrom": [[3.902, 3.902, 0.0], [-7.803, 11.705, 0.0], [0.0, 0.0, 26.5]], "elements": ["Ba", "Ba", "Ba", "Ba", "Ba", "O", "O", "O", "O", "O", "Ba", "Ba", "Ba", "Ba", "Ba", "O", "O", "O", "O", "O", "Ba", "Ba", "Ba", "Ba", "Ba", "O", "O", "O", "O", "O", "Ta", "Ta", "Ta", "Ta", "Ta", "Ta", "Ta", "Ta", "Ta", "Ta", "Ta", "Ta", "Ta", "Ta", "Ta", "Ta", "Ta", "Ta", "Ta", "Ta", "Ta", "Ta", "Ta", "Ta", "Ta", "Ta", "Ta", "Ta", "Ta", "Ta", "Ta", "Ta", "Ta", "Ta", "Ta", "Ta", "Ta", "Ta", "Ta", "Ta"], "positions_angstrom": [[-1.952, 9.75, 5.5], [-5.854, 9.75, 5.5], [-5.854, 13.652, 5.5], [1.949, 5.848, 5.5], [-1.952, 5.848, 5.5], [-3.928, 11.689, 5.596], [3.875, 3.886, 5.596], [-0.027, 3.886, 5.596], [-0.027, 7.787, 5.596], [-3.928, 7.787, 5.596], [-3.902, 7.803, 8.231], [-3.902, 11.705, 8.231], [0.0, 0.0, 8.231], [0.0, 3.902, 8.231], [0.0, 7.803, 8.231], [-1.951, 9.754, 8.231], [-5.852, 9.754, 8.231], [1.951, 1.951, 8.231], [1.951, 5.852, 8.231], [-1.951, 5.852, 8.231], [-2.001, 9.4, 11.026], [-6.21, 9.534, 10.858], [2.031, 2.43, 11.045], [2.254, 5.914, 11.003], [-2.121, 5.949, 11.004], [-4.07, 10.95, 11.397], [-7.163, 12.022, 11.381], [-0.052, 4.245, 11.331], [0.256, 7.624, 11.346], [-4.414, 7.68, 11.341], [-5.168, 17.549, 14.016], [-5.676, 14.59, 14.013], [-2.962, 15.877, 13.372], [-7.446, 19.153, 13.343], [-4.04, 20.102, 13.345], [-8.479, 23.428, 13.337], [-9.68, 20.819, 14.025], [-6.302, 21.745, 14.003], [-10.938, 24.905, 13.97], [-8.082, 26.303, 13.365], [-3.411, 18.083, 16.121], [-4.154, 15.341, 16.121], [-4.949, 12.622, 16.067], [-5.727, 19.654, 16.022], [-6.538, 16.902, 16.138], [-7.263, 23.978, 16.126], [-8.017, 21.245, 16.122], [-8.82, 18.52, 16.133], [-9.581, 25.541, 16.131], [-10.369, 22.829, 16.026], [-4.931, 17.513, 18.427], [-5.711, 14.781, 18.427], [-2.59, 15.952, 18.427], [-7.272, 19.073, 18.427], [-4.151, 20.244, 18.427], [-8.833, 23.365, 18.427], [-9.613, 20.634, 18.427], [-6.492, 21.804, 18.427], [-11.174, 24.926, 18.427], [-8.052, 26.096, 18.427], [-3.37, 18.098, 20.757], [-4.151, 15.367, 20.757], [-4.931, 12.636, 20.757], [-5.711, 19.658, 20.757], [-6.492, 16.927, 20.757], [-7.272, 23.95, 20.757], [-8.052, 21.219, 20.757], [-8.833, 18.488, 20.757], [-9.613, 25.511, 20.757], [-10.393, 22.78, 20.757]]}, "notes_on_the_results": {"known_limit": "The size of a negative barrier is unsure. Such a value says only that this method finds no barrier, with r²SCAN+rVV10's Fermi level above even HSE06's bulk conduction edge. Electrons can then enter the ceramic and bend its bands over 1 to 3 nm, so the value depends on the depth at which it's read, which here is the middle of a thin slab. On TiO₂ and titanates, and less so on NaTaO₃ and WO₃, a negative value may come more from the line-up than from bending, as it depends on which atoms place the edge. Which atoms place the edge correctly wasn't established.", "warnings": ["The ceramic's top, from which the height is taken, is at its highest O, and 0.44 Å above the bare face's. Of the atoms in its outer 1 Å, 5 of 5 O have risen by 0.47 to 0.54 Å. The rest have kept their heights within 0.1 Å.", "The ceramic itself would cleave for less than the work of adhesion, at 1.12 J/m²."]}, "run_times": ["search of a film's placings with PET-MAD (70 atoms): 44 s on 16 vCPUs (AMD EPYC).", "r²SCAN+rVV10 relaxation of a slab, 5 runs (30 to 70 atoms): 32 to 699 s each on 16 vCPUs (AMD EPYC, Intel Xeon).", "r²SCAN+rVV10 levels of a slab (70 atoms): 40 s on 16 vCPUs (AMD EPYC)."]}